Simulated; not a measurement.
{"formula": "BiFe2InO6", "space_group": "R3", "property": "Bader charges", "method": {"name": "r²SCAN+U (U = 2.5 eV on Fe), with Bader's analysis of the density", "program": "our DFT code", "known_error": "In our tests on over 100 crystals, our DFT code's and VASP's mean charges of an element differed by 0.01 e in the median, and by about 0.3 e at most, in perchlorates, where our DFT code's match a calculation with all the electrons."}, "notes": ["A Bader charge is not an oxidation state: in a salt it's usually smaller, and in an alloy it also counts how the atoms share the space.", "Our own script averages the atoms' charges, and gives any maximum of the density on a bond between two like atoms of a non-metal or metalloid to those atoms.", "The values leave out spin–orbit coupling.", "The remaining notes are on the crystal's structure and ground state.", "In our tests on oxides, the gap in r²SCAN with a U missed measured ones by 0.5 eV on average, and was about as often too wide as too narrow.", "r²SCAN+U can choose the wrong magnetic order, or give one to a crystal that really has none."], "values": {"mean_charges_e": {"Bi": 1.98, "Fe": 1.89, "In": 1.95, "O": -1.29}, "mean_basin_volumes_Å3": {"Bi": 16.8, "Fe": 7.7, "In": 12.4, "O": 12.4}}, "structure": {"cell": {"a": 5.43, "c": 13.953}, "sites": [["Bi", "3a", 0, 0, 0], ["Fe", "3a", 0, 0, 0.2253], ["Fe", "3a", 0, 0, 0.7244], ["In", "3a", 0, 0, 0.5081], ["O", "9b", 0.0527, 0.7023, 0.7912], ["O", "9b", 0.0933, 0.3506, 0.2917]], "relaxed_in": "r²SCAN+U (U = 2.5 eV on Fe)", "starting_structure": "a calculated one from the Alexandria database"}, "ground_state": {"method": "r²SCAN+U", "program": "our DFT code", "energy_above_hull_meV_per_atom": 52, "magnetic_order": "ferrimagnetic"}, "run_times": {"this_property": ["Our DFT code, r²SCAN+U single point with Bader charges (10 atoms, 7×7×7 k-mesh, spin-polarised): 42 s on 4 vCPUs (AMD EPYC)."]}}